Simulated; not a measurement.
{"formula": "Rb4ScNp3Te8", "space_group": "R-3m", "property": "electric field gradients and quadrupole couplings", "method": {"name": "r²SCAN+rVV10", "program": "dft", "known_error": "In our tests on 74 crystals, none a known magnet or with a U, 83 quadrupole couplings lay typically 10% from the measured ones, but small ones can be far off, and in four salts with nearly degenerate d orbitals Fe's Mössbauer splittings were mostly 1.6 to 3 times too large."}, "notes": ["The gradients are for atoms at rest. Vzz is the tensor's principal value of largest size. A coupling is the size of eQVzz/h, for the isotope's tabulated quadrupole moment Q (Stone, IAEA, INDC(NDS)-0833, 2021). A site's number counts its element's sites in the structure's order.", "Spin–orbit coupling is left out, which can move the gradients at and beside Np and Te. In our tests it moved some heavy elements' by next to nothing, and Bi's in Bi₂Se₃ by over half.", "The gradients are those of the magnetic state, whose order, uneven filling of the orbitals or slight distortion can give a site a gradient or an asymmetry that the structure's symmetry forbids. Where it makes a site's atoms differ, the largest is given. An NQR line leaves out the hyperfine field of that order, which would split it.", "The remaining notes are on the crystal's structure and ground state.", "A partly filled 5f shell has several states in r²SCAN, and a calculation can end in one that is up to 0.1 eV per atom above the lowest, with another gap and another ranking of the magnetic orders.", "The ground state's moments on neptunium are the spins alone, without the orbital moments that spin–orbit coupling brings. The real moments on neptunium, and their order, may be quite different, or they may vanish.", "The ground state's two gaps alone don't show whether spin–orbit coupling has inverted the bands.", "With moments on an open 5f shell, the gap in r²SCAN+rVV10 was typically one to two thirds of HSE06's in our tests, both without spin–orbit coupling, which may narrow them.", "With spin–orbit coupling a gap in r²SCAN+rVV10 is usually too narrow, unless the bands are inverted, so it needn't be nearer the real one than the gap without.", "r²SCAN+rVV10 can choose the wrong magnetic order, or give one to a crystal that really has none."], "caution": "The crystal's structure or ground state is in some doubt; see the notes after the results.", "values": {"sites": {"Rb1": {"Vzz_1e21_V_per_m2": -2.75, "asymmetry": 0.0, "isotope": "87Rb", "quadrupole_coupling_size_MHz": 8.86, "highest_NQR_line_MHz": 4.43}, "Rb2": {"Vzz_1e21_V_per_m2": -3.47, "asymmetry": 0.23, "isotope": "87Rb", "quadrupole_coupling_size_MHz": 11.2, "highest_NQR_line_MHz": 5.66}, "Sc": {"Vzz_1e21_V_per_m2": -0.149, "asymmetry": 0.0, "Vzz_axis": "along c", "isotope": "45Sc", "quadrupole_coupling_size_MHz": 0.792, "highest_NQR_line_MHz": 0.17}, "Np": {"Vzz_1e21_V_per_m2": null}, "Te1": {"Vzz_1e21_V_per_m2": 0.5, "asymmetry": 0.0}, "Te2": {"Vzz_1e21_V_per_m2": 8.12, "asymmetry": 0.04}}}, "structure": {"cell": {"a": 9.082, "c": 25.251}, "sites": [["Rb", "3a", 0, 0, 0], ["Rb", "9e", 0.5, 0, 0], ["Sc", "3b", 0, 0, 0.5], ["Np", "9d", 0.5, 0, 0.5], ["Te", "6c", 0, 0, 0.2364], ["Te", "18h", 0.1586, 0.8414, 0.5666]], "relaxed_in": "r²SCAN+rVV10", "starting_structure": "a calculated one from the Alexandria database"}, "ground_state": {"method": "r²SCAN+rVV10", "program": "dft", "energy_above_hull_meV_per_atom": 11, "magnetic_order": "ferromagnetic", "kind_of_order_is_decided_in_this_method": false}, "notes_on_the_results": {"notes": ["In 10²¹ V/m², Vzz comes out as +7.44 (asymmetry 0.63) at Np. That isn't given as a value, since the f shell may be partly filled, and this calculation can't be relied on for which of its orbitals are filled.", "The remaining notes are on the crystal's structure and ground state.", "The magnetic order is undecided, since the lowest states are too close to rank with confidence.", "The gap depends on the order: in r²SCAN+rVV10 and on the same k-points, another state, with opposed spins and no net moment, has a gap that is 0.10 eV wider."]}, "run_times": {"this_property": ["r²SCAN+rVV10 single point with electric field gradients (16 atoms, 4×4×4 k-mesh, spin-polarised): 7.2 min on 16 vCPUs (Intel Xeon)."]}}